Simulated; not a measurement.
{"formula": "CsCuAmS3", "space_group": "Cmcm", "property": "band gap", "method": {"name": "HSE06, without phonons or spin–orbit coupling", "program": "dft"}, "notes": ["HSE06 exaggerates a metal's splitting of the spins, and can make a half-metal of one that really has no such gap, or no moments.", "The calculation keeps the crystal's symmetry, so it could miss a gap that needs orbitals or charges to order, or atoms to pair.", "The remaining notes are on the crystal's structure and ground state.", "Nearly all the compounds of Am from which the hull is built are copies of like elements' compounds, so a missing competing phase is likelier than usual.", "A partly filled 5f shell has several states in r²SCAN, and a calculation can end in one that is up to 0.1 eV per atom above the lowest, with another gap and another ranking of the magnetic orders. In our tests against measurement, r²SCAN bound trivalent americium too weakly, by about 0.8 eV for each Am atom, and tetravalent by 0.4. So it can make americium divalent where it really isn't.", "The ground state's moments on americium are the spins alone, without the orbital moments that spin–orbit coupling brings. In trivalent americium, the usual kind, the orbital moment cancels the spin, so americium may really have no moment.", "r²SCAN puts the filled 5f levels of americium too high and the empty ones too low, which can close a gap, and then makes its magnetic order unreliable.", "r²SCAN+rVV10 can give a metal moments that are too large, or that the real one lacks, and can choose the wrong order."], "caution": "Some of these results are doubtful; see the notes after them.", "structure": {"cell": {"a": 3.98, "b": 15.099, "c": 10.357}, "sites": [["Cs", "4c", 0, 0.2623, 0.25], ["Cu", "4c", 0, 0.5397, 0.25], ["Am", "4a", 0, 0, 0], ["S", "4c", 0, 0.9517, 0.25], ["S", "8f", 0, 0.3844, 0.5611]], "relaxed_in": "r²SCAN+rVV10", "starting_structure": "a guess, made by putting other elements into another crystal's structure, with its cell estimated from like compounds, by learned potentials and a fit to DFT's volumes"}, "values": {"band_gap_eV": 0.0, "gap_of_one_spin_eV": 3.89}, "ground_state": {"method": "r²SCAN+rVV10", "program": "dft", "energy_above_hull_meV_per_atom": 0, "band_gap_eV": 0.0, "band_gap_with_spin_orbit_eV": 0.0, "magnetic_order": "ferromagnetic", "kind_of_order_is_decided_in_this_method": false}, "notes_on_the_results": {"notes": ["It is a half-metal in HSE06: the minority spin has a gap of 3.89 eV, with the Fermi level about 0.6 eV above the gap's lower edge.", "In r²SCAN+rVV10 it is a half-metal too.", "The remaining notes are on the crystal's structure and ground state.", "The magnetic order is undecided, since the lowest states are too close to rank with confidence."], "on_the_method": {"known_error": "In our tests HSE06 and r²SCAN disagreed on which magnets are half-metals, as on Co₂MnSi and Co₂FeSi, and we have no test of one spin's gap against measurement."}}, "run_times": {"this_property": ["HSE06 single point with band energies (12 atoms, 81 k-points, bands at 11 k-points, spin-polarised): 22 min on 16 vCPUs (Intel Xeon).", "HSE06 single point with band energies, 3 runs (12 atoms, 81 k-points, bands at 11 k-points, spin-polarised): 5.3 to 14 min each on 32 vCPUs (Intel Xeon), summing to 33 min.", "PBEsol+U single point, 3 runs (12 atoms, 10 k-points, spin-polarised): 20 to 93 s each on 4 vCPUs (Intel Xeon), summing to 2.3 min.", "PBEsol+U search for the lowest filling of the orbitals (12 atoms, 10 k-points, spin-polarised, light settings): 2.0 min on 4 vCPUs (Intel Xeon).", "Together these used 24 vCPU-hours."]}}